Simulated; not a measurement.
{"formula": "CaCuMgF6", "space_group": "P-31c", "property": "band gap", "method": {"name": "HSE06, without phonons or spin–orbit coupling", "program": "dft", "known_error": "In our tests on 44 magnetic insulators of 3d metals, HSE06 missed the measured gap, mostly an edge of absorption, by 0.7 eV on average, and was usually too wide."}, "notes": ["The least direct gap is taken within one spin.", "Excitations within a partly filled d shell can absorb light far below this gap.", "The remaining notes are on the crystal's structure and ground state.", "r²SCAN can choose the wrong magnetic order, or give one to a crystal that really has none."], "caution": "The crystal's structure or ground state is in some doubt; see the notes after the results.", "values": {"band_gap_eV": 4.45, "gap_type": "indirect", "valence_top_at": "Γ", "conduction_bottom_at": "M", "least_direct_gap_eV": 4.49, "least_direct_gap_at": "Γ", "sizes_of_the_largest_moments_within_atomic_spheres_μB": {"Cu": 0.84}}, "structure": {"cell": {"a": 5.198, "c": 9.756}, "sites": [["Ca", "2b", 0, 0, 0], ["Cu", "2c", "1/3", "2/3", 0.25], ["Mg", "2d", "2/3", "1/3", 0.25], ["F", "12i", 0.0055, 0.3562, 0.6387]], "relaxed_in": "r²SCAN", "starting_structure": "a calculated one from the Alexandria database"}, "ground_state": {"method": "r²SCAN", "program": "dft", "energy_above_hull_meV_per_atom": 54, "band_gap_eV": 1.13, "magnetic_order": "ferromagnetic", "kind_of_order_is_decided_in_this_method": false}, "notes_on_the_results": {"notes": ["Both edges belong to the minority spin.", "The remaining notes are on the crystal's structure and ground state.", "The magnetic order is undecided, since the lowest states are too close to rank with confidence.", "A distortion to a lower symmetry strains the crystal by up to 2.4% and shifts atoms by up to 0.08 Å, which is averaged out in the structure that is given."]}, "run_times": {"this_property": ["HSE06 single point with band energies (18 atoms, 32 k-points, bands at 1 k-point, spin-polarised): 51 s on 16 vCPUs (AMD EPYC)."]}}